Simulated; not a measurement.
{"material": "HfPd₃ on 4H-SiC(0001)", "family": "contacts to silicon carbide", "design": {"semiconductor": "4H-SiC", "face": "(0001)", "contact": "HfPd3"}, "name": "HfPd₃ on 4H-SiC(0001)", "semiconductor": "4H-SiC", "semiconductor_face": "(0001)", "contact": "HfPd3", "contact_structure": "relaxed from COD 1523506", "contact_space_group": "P6_3/mmc", "spin": "none, so any magnetic order is left out", "terminating_element": null, "segregated_element": null, "method": "Periodic cells of alternating semiconductor and contact, each with two interfaces and its own orientation of the contact, which takes the strain. The learned potential PET-MAD chose each cell's endings and arrangement. Our DFT code then relaxed all but the semiconductor's middle in r²SCAN (PAW, 480 eV). A barrier joins r²SCAN's Fermi level to the bulk's HSE06 band edges through the electrostatic potential in that middle, with spin–orbit coupling in the valence edge. It is the named face's, and the interface energy is the mean of that face's and the opposite one's. The interface energy is against the bulk semiconductor and the strained contact, whose strain energy is the learned potential's, at the chemical potentials given, which are in the middle of any range that is left free, and against the pure element for any added atoms. That with no reservoir has each cell at the potentials that favour it least, of those that the two crystals allow. A relaxation has settled once its forces are under 0.12 eV/Å and the next step promises under 0.03 eV, or once they are under 0.35 eV/Å and two steps have gained under 0.03 eV.", "check_against_measurements": {"summary": "This method failed its comparison with measurements on such contacts. Against 8 published barriers of cleanly laid or reacted contacts on bare 6H-SiC, it was 0.39 eV off (root mean square), and 0.18 eV too high on average. Seven more, on oxygen-covered 3C-SiC, were 0.71 eV too low. Over all 15, the difference between two contacts was 0.51 eV off, which is worse than the 0.41 eV of predicting none, and had the right sign in only 12 of 23 pairs that differ by 0.2 eV or more. Most compounds, and interface energies, are unchecked. The calculated gaps are 0.11 to 0.14 eV under the measured ones in Hara's thesis (Kyoto University). So these values are this method's, and aren't known to be a real contact's.", "properties": {}}, "notes": ["on this polar face the barrier is rough, as the potential's slope in the semiconductor's middle is followed in a straight line to the face", "every interface is clean and at 0 K; the search lets the outer 3 to 4 Å of each crystal mix, which for a reactive metal can take up most or all of the contact, as that may be only 11 Å thick", "the search is short and can miss the lowest arrangement, and the barriers have no image lowering or band bending", "the k-mesh is shifted to leave out the zone's centre, so states at a band's very edge aren't sampled; a negative barrier means that the Fermi level lies in the band, and its size is rough", "VASP supplied the band edges' small steps from the k-mesh to the true extrema, and the spin–orbit shift", "the search could add or remove outer atoms, so the element that meets the contact needn't be the one that usually ends this face"], "electron_barrier_eV": 1.52, "hole_barrier_eV": 1.62, "hse06_band_gap_eV": 3.14, "interface_energy_J_per_m2": 1.5, "interface_energy_with_no_reservoir_J_per_m2": 2.5, "values_are": "means over the cells", "cells_without_a_result": 0, "barrier_standard_error_eV": 0.28, "barrier_standard_error_is": "from these cells' scatter", "chemical_potentials_against_the_elements_eV": {"Si": -0.36, "C": -0.36, "Hf": -1.78, "Pd": -0.59}, "cells": [{"contact_face": "(10-10)", "contact_strains_percent": [-0.0, -5.2], "area_angstrom2": 49.2, "formula": "C54Hf11Pd40Si61", "electron_barrier_eV": 1.8, "hole_barrier_eV": 1.33, "interface_energy_J_per_m2": 1.69, "rough_electron_barrier_at_the_opposite_face_eV": 1.21, "k_mesh": [6, 4, 1], "largest_force_eV_per_angstrom": 0.077, "relaxation_settled": true, "thickest_mixed_layer_angstrom": 0.0, "contact_atoms": 51, "contact_atoms_over_3.6_angstrom_from_the_semiconductors": 34, "structure_from_the_learned_potential": {"lattice_angstrom": [[0.0, 5.327, 0.0], [-9.227, 0.0, 0.0], [1.545, 0.213, 41.237]], "species": ["Hf", "Hf", "Pd", "Pd", "Pd", "Pd", "Pd", "Pd", "Pd", "Pd", "Pd", "Si", "Si", "Si", "Si", "Si", "Si", "C", "C", "C", "C", "C", "C", "Si", "Si", "Si", "Si", "Si", "Si", "C", "C", "C", "C", "C", "C", "Si", "Si", "Si", "Si", "Si", "Si", "C", "C", "C", "C", "C", "C", "Si", "Si", "Si", "Si", "Si", "Si", "C", "C", "C", "C", "C", "C", "Si", "Si", "Si", "Si", "Si", "Si", "C", "C", "C", "C", "C", "C", "Si", "Si", "Si", "Si", "Si", "Si", "C", "C", "C", "C", "C", "C", "Si", "Si", "Si", "Si", "Si", "Si", "C", "C", "C", "C", "C", "C", "Si", "Si", "Si", "Si", "Si", "Si", "C", "C", "C", "C", "C", "C", "Si", "Si", "Si", "Si", "Si", "Si", "C", "C", "C", "C", "C", "C", "Si", "Si", "Si", "Si", "Si", "Si", "Si", "Pd", "Pd", "Pd", "Pd", "Pd", "Hf", "Pd", "Pd", "Hf", "Hf", "Pd", "Pd", "Pd", "Pd", "Hf", "Pd", "Pd", "Pd", "Pd", "Pd", "Pd", "Hf", "Pd", "Pd", "Pd", "Hf", "Hf", "Pd", "Pd", "Pd", "Hf", "Pd", "Pd", "Pd", "Pd", "Pd", "Pd", "Hf", "Pd", "Pd"], "cartesian_positions_angstrom": [[-0.742, 5.001, -16.176], [-5.404, 5.001, -16.179], [-5.384, 2.352, -16.113], [-0.768, 2.352, -16.113], [-3.076, 1.082, -15.415], [-7.693, 1.162, -13.985], [-3.079, 3.884, -13.947], [-5.917, 3.43, -13.721], [-0.243, 3.427, -13.718], [-1.168, 0.766, -13.641], [-4.992, 0.768, -13.642], [-3.08, 0.311, -12.311], [-7.691, 2.88, -12.285], [-4.299, 2.559, -12.267], [-1.857, 2.559, -12.264], [-8.88, 5.169, -12.208], [-6.504, 5.171, -12.207], [-3.077, 0.007, -10.425], [-7.691, 2.656, -10.403], [-4.608, 2.669, -10.399], [-1.548, 2.668, -10.397], [-9.218, 5.315, -10.363], [-6.165, 5.314, -10.363], [-6.149, 1.773, -9.784], [-0.005, 1.774, -9.784], [-4.61, 4.442, -9.784], [-1.544, 4.441, -9.784], [-3.078, 1.777, -9.745], [-7.692, 4.426, -9.713], [-6.151, 1.776, -7.892], [-9.23, 1.777, -7.892], [-1.543, 4.439, -7.891], [-4.611, 4.439, -7.892], [-3.076, 1.771, -7.869], [-7.69, 4.431, -7.849], [-7.691, 0.89, -7.241], [-4.616, 0.884, -7.242], [-1.536, 0.884, -7.242], [-3.077, 3.551, -7.243], [-6.145, 3.547, -7.237], [-0.007, 3.548, -7.237], [-9.232, 3.55, -5.348], [-1.536, 0.887, -5.351], [-6.147, 3.55, -5.348], [-7.689, 0.89, -5.351], [-3.076, 3.551, -5.352], [-4.616, 0.886, -5.352], [-7.69, 4.438, -4.724], [-9.227, 1.775, -4.721], [-4.612, 4.439, -4.721], [-6.151, 1.775, -4.721], [-1.54, 4.439, -4.721], [-3.076, 1.774, -4.724], [-7.69, 4.44, -2.836], [-9.227, 1.776, -2.836], [-4.614, 4.44, -2.836], [-6.152, 1.776, -2.836], [-1.538, 4.44, -2.836], [-3.076, 1.776, -2.836], [-6.152, 5.327, -2.205], [-7.69, 2.664, -2.205], [-3.076, 5.327, -2.205], [-4.614, 2.664, -2.205], [0.0, 0.0, -2.205], [-1.538, 2.664, -2.205], [-6.152, 5.327, -0.312], [-7.69, 2.664, -0.312], [-3.076, 5.327, -0.312], [-4.614, 2.664, -0.312], [0.0, 0.0, -0.312], [-1.538, 2.664, -0.312], [-7.69, 4.44, 0.312], [-9.227, 1.776, 0.312], [-4.614, 4.44, 0.312], [-6.152, 1.776, 0.312], [-1.538, 4.44, 0.312], [-3.076, 1.776, 0.312], [-7.69, 4.44, 2.199], [-9.227, 1.776, 2.199], [-4.614, 4.44, 2.199], [-6.152, 1.776, 2.199], [-1.538, 4.44, 2.199], [-3.076, 1.776, 2.199], [-9.227, 3.552, 2.83], [-1.538, 0.888, 2.83], [-6.152, 3.552, 2.83], [-7.69, 0.888, 2.83], [-3.076, 3.552, 2.83], [-4.614, 0.888, 2.83], [-9.226, 3.553, 4.728], [-1.537, 0.885, 4.727], [-6.151, 3.553, 4.726], [-7.692, 0.892, 4.725], [-3.076, 3.553, 4.728], [-4.609, 0.892, 4.725], [-7.688, 4.446, 5.348], [-9.235, 1.778, 5.353], [-4.614, 4.446, 5.348], [-6.151, 1.773, 5.344], [-1.537, 4.434, 5.356], [-3.067, 1.778, 5.353], [-6.151, 1.772, 7.232], [-4.613, 4.45, 7.236], [-7.689, 4.45, 7.236], [-0.014, 1.78, 7.245], [-3.06, 1.78, 7.246], [-1.537, 4.429, 7.251], [-7.697, 2.668, 7.837], [-4.605, 2.668, 7.837], [-3.068, 5.329, 7.869], [-0.007, 5.329, 7.869], [-6.151, 5.326, 7.885], [-1.537, 2.667, 7.925], [-7.706, 2.669, 9.704], [-4.597, 2.668, 9.704], [-3.061, 5.33, 9.754], [-0.016, 5.33, 9.754], [-6.152, 5.324, 9.831], [-1.538, 2.667, 9.906], [-6.152, 1.816, 10.322], [-4.579, 4.426, 10.401], [-7.724, 4.428, 10.402], [-9.184, 1.754, 10.443], [-3.118, 1.754, 10.443], [-1.538, 4.488, 10.507], [-6.142, 2.599, 12.512], [-4.06, 3.953, 12.694], [-8.231, 3.949, 12.696], [-8.424, 1.316, 12.695], [-3.863, 1.321, 12.696], [-1.531, 5.109, 12.932], [-1.528, 2.558, 13.503], [-6.141, 1.233, 14.427], [-6.143, 3.928, 14.507], [-3.792, 5.251, 15.219], [-8.49, 5.249, 15.222], [-8.47, 2.59, 15.204], [-3.816, 2.592, 15.208], [-1.528, 3.903, 15.995], [-1.529, 1.266, 15.99], [-6.144, 2.578, 16.885], [-6.143, 5.254, 16.928], [-3.823, 1.25, 17.682], [-3.826, 3.919, 17.685], [-8.463, 1.248, 17.686], [-8.461, 3.92, 17.686], [-1.53, 2.584, 18.477], [-1.532, 5.247, 18.568], [-6.143, 3.93, 19.349], [-6.142, 1.237, 19.352], [-8.441, 5.247, 20.18], [-3.838, 2.582, 20.151], [-8.448, 2.582, 20.154], [-3.845, 5.248, 20.182], [-1.528, 1.255, 21.019], [-1.53, 3.93, 21.007], [-6.145, 5.24, 21.925], [-6.144, 2.577, 21.847], [-3.832, 3.908, 22.645], [-3.824, 1.253, 22.647], [-8.454, 3.906, 22.648], [-8.464, 1.254, 22.65], [-1.53, 5.244, 23.424], [-1.532, 2.635, 23.595], [-6.144, 1.254, 24.334], [-6.143, 3.871, 24.355]]}, "structure_relaxed_in_r2scan": {"lattice_angstrom": [[0.0, 5.327, 0.0], [-9.227, 0.0, 0.0], [1.545, 0.25, 41.233]], "species": ["Hf", "Hf", "Pd", "Pd", "Pd", "Pd", "Pd", "Pd", "Pd", "Pd", "Pd", "Si", "Si", "Si", "Si", "Si", "Si", "C", "C", "C", "C", "C", "C", "Si", "Si", "Si", "Si", "Si", "Si", "C", "C", "C", "C", "C", "C", "Si", "Si", "Si", "Si", "Si", "Si", "C", "C", "C", "C", "C", "C", "Si", "Si", "Si", "Si", "Si", "Si", "C", "C", "C", "C", "C", "C", "Si", "Si", "Si", "Si", "Si", "Si", "C", "C", "C", "C", "C", "C", "Si", "Si", "Si", "Si", "Si", "Si", "C", "C", "C", "C", "C", "C", "Si", "Si", "Si", "Si", "Si", "Si", "C", "C", "C", "C", "C", "C", "Si", "Si", "Si", "Si", "Si", "Si", "C", "C", "C", "C", "C", "C", "Si", "Si", "Si", "Si", "Si", "Si", "C", "C", "C", "C", "C", "C", "Si", "Si", "Si", "Si", "Si", "Si", "Si", "Pd", "Pd", "Pd", "Pd", "Pd", "Hf", "Pd", "Pd", "Hf", "Hf", "Pd", "Pd", "Pd", "Pd", "Hf", "Pd", "Pd", "Pd", "Pd", "Pd", "Pd", "Hf", "Pd", "Pd", "Pd", "Hf", "Hf", "Pd", "Pd", "Pd", "Hf", "Pd", "Pd", "Pd", "Pd", "Pd", "Pd", "Hf", "Pd", "Pd"], "cartesian_positions_angstrom": [[-0.767, 4.97, -16.17], [-5.384, 4.97, -16.17], [-5.395, 2.317, -16.126], [-0.756, 2.317, -16.126], [-3.076, 1.114, -15.396], [-7.691, 1.173, -13.883], [-3.078, 3.897, -13.945], [-5.884, 3.42, -13.743], [-0.271, 3.42, -13.742], [-1.17, 0.765, -13.638], [-4.984, 0.766, -13.639], [-3.077, 0.313, -12.303], [-7.691, 2.925, -12.282], [-4.308, 2.565, -12.257], [-1.847, 2.564, -12.257], [-8.893, 5.146, -12.209], [-6.488, 5.147, -12.209], [-3.077, 0.016, -10.418], [-7.691, 2.662, -10.404], [-4.604, 2.676, -10.392], [-1.551, 2.676, -10.392], [-9.212, 5.316, -10.362], [-6.169, 5.316, -10.362], [-6.15, 1.777, -9.789], [-0.004, 1.777, -9.789], [-4.611, 4.448, -9.784], [-1.543, 4.448, -9.785], [-3.077, 1.784, -9.734], [-7.69, 4.43, -9.708], [-6.151, 1.779, -7.89], [-9.229, 1.779, -7.89], [-1.542, 4.443, -7.886], [-4.611, 4.443, -7.886], [-3.076, 1.775, -7.861], [-7.69, 4.433, -7.844], [-7.69, 0.892, -7.246], [-4.618, 0.887, -7.244], [-1.535, 0.887, -7.244], [-3.076, 3.557, -7.245], [-6.145, 3.549, -7.24], [-0.008, 3.549, -7.241], [-9.232, 3.549, -5.349], [-1.536, 0.886, -5.351], [-6.148, 3.549, -5.348], [-7.69, 0.89, -5.351], [-3.076, 3.552, -5.351], [-4.616, 0.885, -5.351], [-7.69, 4.439, -4.726], [-9.228, 1.775, -4.722], [-4.613, 4.438, -4.722], [-6.151, 1.775, -4.722], [-1.538, 4.438, -4.722], [-3.076, 1.775, -4.726], [-7.69, 4.44, -2.836], [-9.227, 1.776, -2.836], [-4.614, 4.44, -2.836], [-6.152, 1.776, -2.836], [-1.538, 4.44, -2.836], [-3.076, 1.776, -2.836], [-6.152, 5.327, -2.205], [-7.69, 2.664, -2.205], [-3.076, 5.327, -2.205], [-4.614, 2.664, -2.205], [0.0, 0.0, -2.205], [-1.538, 2.664, -2.205], [-6.152, 5.327, -0.312], [-7.69, 2.664, -0.312], [-3.076, 5.327, -0.312], [-4.614, 2.664, -0.312], [0.0, 0.0, -0.312], [-1.538, 2.664, -0.312], [-7.69, 4.44, 0.312], [-9.227, 1.776, 0.312], [-4.614, 4.44, 0.312], [-6.152, 1.776, 0.312], [-1.538, 4.44, 0.312], [-3.076, 1.776, 0.312], [-7.69, 4.44, 2.199], [-9.227, 1.776, 2.199], [-4.614, 4.44, 2.199], [-6.152, 1.776, 2.199], [-1.538, 4.44, 2.199], [-3.076, 1.776, 2.199], [-9.227, 3.552, 2.83], [-1.538, 0.888, 2.83], [-6.152, 3.552, 2.83], [-7.69, 0.888, 2.83], [-3.076, 3.552, 2.83], [-4.614, 0.888, 2.83], [-9.226, 3.555, 4.724], [-1.537, 0.885, 4.722], [-6.151, 3.556, 4.723], [-7.693, 0.894, 4.721], [-3.076, 3.555, 4.724], [-4.609, 0.894, 4.721], [-7.688, 4.448, 5.351], [-9.235, 1.78, 5.353], [-4.614, 4.448, 5.351], [-6.151, 1.776, 5.347], [-1.537, 4.436, 5.357], [-3.066, 1.78, 5.354], [-6.151, 1.776, 7.229], [-4.613, 4.454, 7.236], [-7.689, 4.455, 7.236], [-0.014, 1.783, 7.24], [-3.06, 1.784, 7.241], [-1.538, 4.438, 7.247], [-7.699, 2.672, 7.839], [-4.603, 2.672, 7.839], [-3.067, 5.337, 7.875], [-0.007, 5.336, 7.875], [-6.15, 5.331, 7.893], [-1.537, 2.676, 7.925], [-7.702, 2.682, 9.702], [-4.599, 2.682, 9.701], [-3.061, 5.345, 9.758], [-0.014, 5.345, 9.758], [-6.15, 5.336, 9.838], [-1.537, 2.687, 9.89], [-6.15, 1.828, 10.311], [-4.572, 4.44, 10.423], [-7.729, 4.441, 10.424], [-9.193, 1.775, 10.457], [-3.108, 1.776, 10.457], [-1.537, 4.498, 10.504], [-6.143, 2.608, 12.524], [-4.055, 3.893, 12.697], [-8.235, 3.891, 12.699], [-8.393, 1.266, 12.708], [-3.897, 1.267, 12.711], [-1.532, 5.09, 12.943], [-1.531, 2.527, 13.421], [-6.145, 1.243, 14.43], [-6.145, 3.927, 14.507], [-3.779, 5.233, 15.151], [-8.512, 5.233, 15.149], [-8.49, 2.579, 15.214], [-3.799, 2.578, 15.214], [-1.531, 3.877, 16.012], [-1.531, 1.246, 15.989], [-6.144, 2.572, 16.854], [-6.144, 5.249, 16.914], [-3.826, 1.239, 17.68], [-3.83, 3.91, 17.68], [-8.462, 1.239, 17.68], [-8.458, 3.91, 17.68], [-1.53, 2.572, 18.48], [-1.53, 5.236, 18.535], [-6.144, 3.929, 19.323], [-6.144, 1.227, 19.326], [-8.442, 5.239, 20.168], [-3.84, 2.576, 20.158], [-8.448, 2.576, 20.158], [-3.846, 5.24, 20.167], [-1.53, 1.239, 21.016], [-1.53, 3.927, 21.012], [-6.144, 5.237, 21.907], [-6.144, 2.574, 21.834], [-3.829, 3.902, 22.641], [-3.826, 1.245, 22.64], [-8.459, 3.902, 22.641], [-8.462, 1.244, 22.641], [-1.53, 5.242, 23.429], [-1.53, 2.618, 23.567], [-6.144, 1.257, 24.344], [-6.144, 3.883, 24.352]]}}, {"contact_face": "(0001)", "contact_strains_percent": [-5.2, -5.2], "area_angstrom2": 24.6, "formula": "C24Hf6Pd21Si27", "electron_barrier_eV": 1.24, "hole_barrier_eV": 1.9, "interface_energy_J_per_m2": 1.31, "rough_electron_barrier_at_the_opposite_face_eV": 1.39, "k_mesh": [6, 6, 1], "largest_force_eV_per_angstrom": 0.06, "relaxation_settled": true, "thickest_mixed_layer_angstrom": 0.0, "contact_atoms": 27, "contact_atoms_over_3.6_angstrom_from_the_semiconductors": 20, "structure_from_the_learned_potential": {"lattice_angstrom": [[0.0, 5.327, 0.0], [-4.614, -2.664, 0.0], [1.556, 2.675, 38.442]], "species": ["Hf", "Pd", "Pd", "Pd", "Pd", "Pd", "Pd", "Si", "Si", "Si", "C", "C", "C", "Si", "Si", "Si", "C", "C", "C", "Si", "Si", "Si", "C", "C", "C", "Si", "Si", "Si", "C", "C", "C", "Si", "Si", "Si", "C", "C", "C", "Si", "Si", "Si", "C", "C", "C", "Si", "Si", "Si", "C", "C", "C", "Si", "Si", "Si", "C", "C", "C", "Si", "Si", "Si", "Pd", "Pd", "Pd", "Hf", "Pd", "Pd", "Pd", "Hf", "Hf", "Pd", "Pd", "Pd", "Pd", "Pd", "Pd", "Hf", "Hf", "Pd", "Pd", "Pd"], "cartesian_positions_angstrom": [[-0.012, -0.007, -13.813], [-2.249, -1.312, -13.647], [-0.025, 2.584, -13.642], [-2.378, 1.372, -13.644], [-1.536, 0.516, -11.238], [-4.296, 1.064, -11.233], [-3.394, -1.602, -11.233], [-1.526, 4.092, -9.74], [-2.783, 1.95, -9.739], [-0.304, 1.931, -9.738], [-3.074, 1.778, -7.875], [-1.536, 4.434, -7.877], [-0.004, 1.773, -7.874], [-4.609, 0.888, -7.244], [-3.08, -1.774, -7.244], [-1.539, 0.881, -7.243], [-1.538, 0.884, -5.353], [-3.078, -1.774, -5.353], [-4.611, 0.888, -5.354], [-4.615, -0.888, -4.72], [-1.538, 4.438, -4.72], [-3.075, 1.776, -4.72], [-4.614, -0.888, -2.836], [-1.538, 4.44, -2.836], [-3.076, 1.776, -2.836], [-3.076, 0.0, -2.205], [0.0, 0.0, -2.205], [-1.538, 2.664, -2.205], [-3.076, 0.0, -0.312], [0.0, 0.0, -0.312], [-1.538, 2.664, -0.312], [-4.614, -0.888, 0.312], [-1.538, 4.44, 0.312], [-3.076, 1.776, 0.312], [-4.614, -0.888, 2.199], [-1.538, 4.44, 2.199], [-3.076, 1.776, 2.199], [-1.538, 0.888, 2.83], [-3.076, -1.776, 2.83], [-4.614, 0.888, 2.83], [-1.537, 0.885, 4.728], [-3.078, -1.774, 4.728], [-4.61, 0.89, 4.728], [-4.619, -0.884, 5.348], [-1.537, 4.433, 5.348], [-3.069, 1.78, 5.348], [-3.064, 1.785, 7.244], [-0.011, 1.784, 7.244], [-1.537, 4.429, 7.243], [-3.076, 0.002, 7.84], [-4.613, 2.666, 7.842], [-1.538, 2.666, 7.912], [-3.076, 0.003, 9.708], [-4.613, 2.666, 9.714], [-1.538, 2.666, 9.919], [-4.54, -0.921, 10.421], [-1.544, -0.804, 10.421], [-3.142, 1.732, 10.422], [-3.883, -1.328, 12.722], [-3.816, 1.365, 12.724], [-1.518, -0.04, 12.724], [-1.534, 2.661, 12.827], [-0.752, 3.99, 15.134], [-3.073, 2.677, 15.137], [-0.776, 1.323, 15.138], [-3.071, -0.002, 15.229], [-4.608, 2.664, 17.627], [-2.292, 3.984, 17.543], [-0.012, 2.663, 17.544], [-2.297, 1.35, 17.546], [-0.767, 1.339, 19.965], [-3.064, 2.668, 19.966], [-0.766, 3.994, 19.968], [-3.071, 0.003, 19.929], [-1.534, 2.666, 22.531], [-3.845, -1.344, 22.326], [-1.516, 0.009, 22.328], [-3.853, 1.348, 22.33]]}, "structure_relaxed_in_r2scan": {"lattice_angstrom": [[0.0, 5.327, 0.0], [-4.614, -2.664, 0.0], [1.553, 2.675, 38.407]], "species": ["Hf", "Pd", "Pd", "Pd", "Pd", "Pd", "Pd", "Si", "Si", "Si", "C", "C", "C", "Si", "Si", "Si", "C", "C", "C", "Si", "Si", "Si", "C", "C", "C", "Si", "Si", "Si", "C", "C", "C", "Si", "Si", "Si", "C", "C", "C", "Si", "Si", "Si", "C", "C", "C", "Si", "Si", "Si", "C", "C", "C", "Si", "Si", "Si", "C", "C", "C", "Si", "Si", "Si", "Pd", "Pd", "Pd", "Hf", "Pd", "Pd", "Pd", "Hf", "Hf", "Pd", "Pd", "Pd", "Pd", "Pd", "Pd", "Hf", "Hf", "Pd", "Pd", "Pd"], "cartesian_positions_angstrom": [[-0.005, -0.011, -13.802], [-2.238, -1.319, -13.621], [-0.022, 2.576, -13.622], [-2.371, 1.371, -13.628], [-1.542, 0.501, -11.238], [-4.279, 1.082, -11.236], [-3.414, -1.582, -11.231], [-1.519, 4.081, -9.738], [-2.775, 1.969, -9.735], [-0.321, 1.94, -9.734], [-3.072, 1.78, -7.873], [-1.534, 4.435, -7.875], [-0.005, 1.776, -7.873], [-4.609, 0.889, -7.245], [-3.078, -1.774, -7.245], [-1.538, 0.884, -7.245], [-1.538, 0.885, -5.349], [-3.078, -1.774, -5.35], [-4.612, 0.889, -5.35], [-4.614, -0.888, -4.725], [-1.538, 4.439, -4.725], [-3.075, 1.776, -4.725], [-4.614, -0.888, -2.836], [-1.538, 4.44, -2.836], [-3.076, 1.776, -2.836], [-3.076, 0.0, -2.205], [0.0, 0.0, -2.205], [-1.538, 2.664, -2.205], [-3.076, 0.0, -0.312], [0.0, 0.0, -0.312], [-1.538, 2.664, -0.312], [-4.614, -0.888, 0.312], [-1.538, 4.44, 0.312], [-3.076, 1.776, 0.312], [-4.614, -0.888, 2.199], [-1.538, 4.44, 2.199], [-3.076, 1.776, 2.199], [-1.538, 0.888, 2.83], [-3.076, -1.776, 2.83], [-4.614, 0.888, 2.83], [-1.538, 0.885, 4.727], [-3.078, -1.773, 4.727], [-4.61, 0.89, 4.727], [-4.62, -0.884, 5.351], [-1.537, 4.432, 5.351], [-3.068, 1.781, 5.351], [-3.064, 1.782, 7.243], [-0.01, 1.783, 7.244], [-1.537, 4.428, 7.244], [-3.075, 0.001, 7.848], [-4.612, 2.665, 7.846], [-1.537, 2.665, 7.92], [-3.073, 0.002, 9.709], [-4.61, 2.666, 9.709], [-1.536, 2.666, 9.922], [-4.535, -0.925, 10.431], [-1.539, -0.8, 10.428], [-3.145, 1.731, 10.428], [-3.886, -1.33, 12.746], [-3.823, 1.366, 12.742], [-1.516, -0.035, 12.741], [-1.539, 2.665, 12.708], [-0.759, 3.989, 15.108], [-3.077, 2.674, 15.108], [-0.78, 1.327, 15.107], [-3.074, -0.001, 15.182], [-4.613, 2.664, 17.571], [-2.293, 3.977, 17.513], [-0.02, 2.662, 17.513], [-2.297, 1.351, 17.513], [-0.768, 1.338, 19.927], [-3.064, 2.664, 19.928], [-0.768, 3.988, 19.928], [-3.071, 0.0, 19.919], [-1.532, 2.66, 22.51], [-3.845, -1.352, 22.289], [-1.51, 0.003, 22.289], [-3.853, 1.348, 22.289]]}}], "notes_on_the_results": {"notes": ["the search could add or remove atoms at the chemical potentials given, as if from a reservoir, and the interface energy includes what that gained; had the two crystals been their only source, with pure elements left over, the same cells would give 2.50 J/m², or less if those elements reacted in turn"]}, "run_times": ["structure search with the learned potential PET-MAD, 2 runs (78 to 166 atoms): 723 to 1,127 s each on 16 vCPUs (AMD EPYC).", "r²SCAN relaxation in our DFT code, 2 runs (78 to 166 atoms): 189 to 304 s each on 16 vCPUs (AMD EPYC).", "r²SCAN single point in our DFT code (166 atoms): 829 s on 16 vCPUs (AMD EPYC).", "r²SCAN single point in our DFT code (78 atoms): 298 s on 16 vCPUs (Intel Xeon)."]}